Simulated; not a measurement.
{"formula": "KLi3Pa2Se6", "space_group": "C2/m", "property": "effective masses", "method": {"name": "r²SCAN+rVV10 without spin–orbit coupling or phonons, as the bare bands' conductivity masses, averaged over each edge's carriers at 300 K", "program": "The DFT code and BoltzTraP2 26.3.1"}, "notes": ["A carrier's mass is the harmonic mean over directions.", "The distance to the next band is the least at one k-point, among the states within 0.1 eV of the edge.", "The masses are averaged over magnetic domains.", "The moments are held in their order, which a real crystal may have lost at 300 K. Another order, even of nearly the same energy, can halve or double a heavy mass.", "Values are capped at 50 mₑ. A heavier mass is only rough, and the interpolation's noise can make it far too light.", "In reality an actinide's 5f bands are much changed by spin–orbit coupling and by correlation, which are left out, so the figures for any edge that is made of them are only a rough guide.", "The remaining notes are on the crystal's structure and ground state.", "Few compounds of Pa have been made, so a missing competing phase is likelier than usual.", "A partly filled 5f shell has several states in r²SCAN, and a calculation can end in one that is up to 0.1 eV per atom above the lowest, with another gap and another ranking of the magnetic orders.", "r²SCAN puts the filled 5f levels of protactinium too high and the empty ones too low, so the real gap may be much wider than r²SCAN's.", "With spin–orbit coupling a gap in r²SCAN+rVV10 is usually too narrow, so it needn't be nearer the real one than the gap without.", "r²SCAN+rVV10 can choose the wrong magnetic order, or give one to a crystal that really has none."], "caution": "Some of these results are doubtful; see the notes after them.", "values": {"electron_mass_mₑ": 13, "electron_masses_by_direction_mₑ": {"along c": 8.6, "along b": 11, "normal to the bc plane": "over 50"}, "electron_density_of_states_mass_mₑ": 7.2, "effective_density_of_conduction_states_at_300_K_per_cm3": 4.9e+20, "distance_to_the_next_conduction_band_of_its_spin_eV": 0.05, "hole_mass_mₑ": "over 50", "hole_masses_by_direction_mₑ": {"at 23° from [101]": "over 50", "along b": "over 50", "at 13° from [10−1]": "over 50"}, "hole_density_of_states_mass_mₑ": 20, "effective_density_of_valence_states_at_300_K_per_cm3": 2.2e+21, "distance_to_the_next_valence_band_of_its_spin_eV": 0.05}, "structure": {"cell": {"a": 17.072, "b": 4.21, "c": 8.738, "beta": 99.54}, "sites": [["K", "2a", 0, 0, 0], ["Li", "2c", 0, 0, 0.5], ["Li", "4i", 0.344, 0, 0.2229], ["Pa", "4i", 0.3384, 0, 0.6716], ["Se", "4i", 0.1651, 0, 0.5672], ["Se", "4i", 0.1874, 0, 0.1243], ["Se", "4i", 0.5, 0, 0.7213]], "relaxed_in": "r²SCAN+rVV10", "starting_structure": "a calculated one from the Alexandria database"}, "ground_state": {"method": "r²SCAN+rVV10", "program": "dft", "energy_above_hull_meV_per_atom": 71, "magnetic_order": "antiferromagnetic"}, "notes_on_the_results": {"notes": ["Electrons: 8.58 mₑ along c, 10.8 along b and 67 normal to the bc plane, with a harmonic mean of 13.4. Their density-of-states mass, with all bands and valleys, is 7.21 mₑ. At the edge's own wavevector, the next band of its spin lies 0.10 eV higher. Among the states within 0.1 eV of the edge, that vertical distance falls to about 0.05 eV.", "Holes: 120 mₑ at 23° from [101], 190 along b and 490 at 13° from [10−1], with a harmonic mean of 190. Their density-of-states mass, with all bands and valleys, is 19.8 mₑ. At the edge's own wavevector, the next band of its spin lies 0.08 eV lower. Among the states within 0.1 eV of the edge, that vertical distance falls to about 0.05 eV.", "The gap of these bands, 0.66 eV, is well under HSE06's, 2.06, so their edges may be other states than the real ones, or have other shapes.", "The magnetic cell is twice as large as the crystal's primitive cell. That folds the bands, so the next band can be the same one, brought from another wavevector.", "The remaining notes are on the crystal's structure and ground state.", "The crystal's relaxation moved far from the starting structure.", "The ground state's moments on protactinium are the spins alone, without the orbital moments that spin–orbit coupling brings. The real moments on protactinium, and their order, may be quite different, or they may vanish.", "The ground state's band edges weren't searched for again with spin–orbit coupling, so its gap with that may be too wide."], "on_the_method": {"known_error": "We have no test on magnets or on bands as narrow as its electrons' and holes', whose masses depend strongly on the functional, and whose real carriers often hop as small polarons."}}, "run_times": {"this_property": ["r²SCAN+rVV10 single point with band energies, 4 runs (24 atoms, 72 k-points, spin-polarised): from 1.7 min (bands at 50 k-points) to 4.9 min (bands at 320 k-points) on 16 vCPUs (Intel Xeon), summing to 12 min.", "BoltzTraP2, band interpolation and Boltzmann transport (24 atoms, 20 bands, 198 irreducible k-points): 7 s on 4 vCPUs (AMD EPYC).", "Together these used 3.3 vCPU-hours."]}}